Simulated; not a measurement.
{"formula": "Rb3VTe2S2", "space_group": "Fmm2", "property": "refractive index and optical absorption", "method": {"name": "r²SCAN+rVV10 by independent particles, moved to HSE06's gap, without excitons, local fields, phonons or spin–orbit coupling", "program": "dft", "known_error": "In our tests on 54 crystals with direct gaps over 1.2 eV, it missed the refractive index measured below the gap by 3% on average, while Abbe numbers were about a quarter too high, and absorption near the edge was often only half the measured."}, "notes": ["If p, d or f levels of Te form a band edge, spin–orbit coupling mixes them, which can brighten a weak or forbidden transition, though not one that parity forbids, and can shrink the spread between polarisations.", "The onsets share the error of HSE06's gap. We have no test on such crystals, and in our tests on other compounds of early transition metals HSE06 was usually wider than the measured gap, mostly an edge of absorption, by 0.4 to 1.0 eV.", "Coordinates of k are in the reciprocal axes of the conventional cell.", "The remaining notes are on the crystal's structure and ground state.", "Without spin–orbit coupling, a narrow gap in r²SCAN+rVV10 of a compound of Sb, Te, Hg or Tl can be too wide as well as too narrow."], "caution": "Some of these results are doubtful; see the notes after them.", "structure": {"cell": {"a": 11.001, "b": 12.25, "c": 8.616}, "sites": [["Rb", "4a", 0, 0, 0], ["Rb", "8b", 0.25, 0.25, 0.1107], ["V", "4a", 0, 0, 0.5303], ["Te", "8c", 0, 0.1708, 0.3624], ["S", "8d", 0.1578, 0, 0.6712]], "relaxed_in": "r²SCAN+rVV10", "starting_structure": "a guess, made by putting other elements into a known structure and scaling its cell"}, "values": {"refractive_index_at_long_wavelengths": 2.26, "electronic_permittivity": 5.13, "refractive_index_at_589_nm": 2.76, "refractive_index_at_589_nm_by_polarisation": {"along a": 2.55, "along b": 3.05, "along c": 2.72}, "birefringence_at_long_wavelengths": 0.19, "birefringence_at_589_nm": 0.496, "abbe_number": null, "onset_of_direct_absorption_at_1_per_μm_eV": 1.77, "onset_above_band_gap_eV": 0.02, "onset_of_direct_absorption_at_10_per_μm_eV": 2.33, "direct_absorption_at_589_nm_per_μm": 7.0, "efficiency_of_an_ideal_solar_cell_0.5_μm_thick_by_direct_absorption_percent": 27.1}, "ground_state": {"method": "r²SCAN+rVV10", "program": "dft", "energy_above_hull_meV_per_atom": 84, "magnetic_order": "none"}, "notes_on_the_results": {"notes": ["Every transition is moved up by 0.60 eV, which makes the least direct gap 1.75 eV, as in HSE06. That is also its band gap.", "The transition across r²SCAN+rVV10's least direct gap, at the zone-boundary point k = (0, 0, 1), is weak: its Kane energy 2|p|²/m is 0.51 eV, as a mean over polarisations (0.00 along a, 1.5 along b and 0.00 along c). The first transition at that point whose mean Kane energy is 1 eV or more lies 2.25 eV higher.", "Some polarisation reaches 1 per μm at 1.75 eV, and at 2.13 eV all of them do, a spread of 0.38 eV. By axis, it is first reached at 2.10 eV along a, 1.75 eV along b and 2.13 eV along c.", "Up to 9 eV, the mean ε₂, smoothed by 0.1 eV, has 5 peaks, of which the lowest in energy and the most prominent are 5.2 at 2.6 eV, 6.0 at 3.5 eV, 6.4 at 4.5 eV and 6.0 at 5.9 eV.", "Light of 589 nm lies above the direct gap, so the index there is the real part of a complex one, which we haven't tested and which can change fast with the wavelength. The mean index rises by 0.1373 from 656 to 486 nm, for an Abbe number of 12.8, which doesn't count, since the crystal absorbs at or near those wavelengths.", "Sunlight (AM1.5G) offers 21.0 mA/cm² above the band gap of 1.75 eV, of which a film 500 nm thick on a mirror, with no reflection at its front, absorbs 20.3. With only the radiative loss of a perfect absorber with that gap, a film's efficiency would be 27.1%.", "Spin–orbit coupling, which is left out, narrows the least direct gap by 0.07 eV, and may move the onsets by as much."]}, "run_times": {"this_property": ["HSE06 single point (8 atoms, 4×4×4 k-mesh): 11 s on 16 vCPUs (AMD EPYC).", "r²SCAN+rVV10 single point with independent-particle optics (8 atoms, 4×4×4 k-mesh, 97 bands, k·p interpolation between the k-points): 53 s on 4 vCPUs (Intel Xeon).", "r²SCAN+rVV10 single point with independent-particle optics (8 atoms, 4×4×4 k-mesh, 1 k-point for the optics, 20 empty bands): 58 s on 4 vCPUs (Intel Xeon).", "Together these used 10 vCPU-minutes."]}}